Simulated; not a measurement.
{"formula": "Ba5Pt2O9", "space_group": "P321", "property": "point defect", "of": {"defect": "C on O's site", "site": ["O", "3f", 0.1484, 0, 0.5]}, "method": {"name": "r²SCAN supercell at one k-point, searched from several starting structures in PBEsol, corrected for its size, and set against HSE06's band edges", "program": "VASP 6.6.1, with our DFT code for the band edges and the permittivity, and pydefect 0.10.1 for the correction", "known_error": "Twenty-four acceptors' levels were 0.26 eV from measured ones on average, and mostly too deep; formation energies were 0.5 eV off for Schottky and Frenkel pairs, nearly all in halides, and a like calculation of neutral oxygen vacancies was 0.8 eV off."}, "notes": ["O₂ is taken as no richer than at 1000 K and 1 bar, and all else is at 0 K.", "The remaining notes are on the crystal's structure and ground state.", "In our tests on compounds of Rh, Ir, Pd, Pt or Au with oxygen or a halogen, the gap in r²SCAN was typically 30 to 50% narrower than HSE06's, which may itself be too wide.", "With spin–orbit coupling a gap in r²SCAN is usually too narrow, so it needn't be nearer the real one than the gap without."], "caution": "Some of these results are doubtful; see the notes after them.", "values": {"host_band_gap_eV": 3.67, "stable_charges": [2, 1, 0, -1, -2], "transition_levels": [{"charges": "+2/+1", "above_valence_band_eV": 0.56, "below_conduction_band_eV": 3.11}, {"charges": "+1/0", "above_valence_band_eV": 0.94, "below_conduction_band_eV": 2.73}, {"charges": "0/-1", "above_valence_band_eV": 1.68, "below_conduction_band_eV": 2.0}, {"charges": "-1/-2", "above_valence_band_eV": 3.32, "below_conduction_band_eV": 0.35}], "formation_energy_with_fermi_level_at_valence_band_top_eV": {"+2": 6.25, "+1": 6.82, "0": 7.76, "-1": 9.43, "-2": 12.76}, "formation_energy_with_fermi_level_in_mid_gap_eV": 7.6, "growth_for_these_energies": {"favours_the_defect": "most", "chemical_potentials_from_elements_at_0_K_eV": {"C": -3.53, "O": -1.5}, "in_equilibrium_with": ["solid Ba₄PtO₆ from the Materials Project", "solid BaCO₃ from the Materials Project", "solid Ba₂PtO₃ (structure by analogy)"]}, "unpaired_electrons": {"+2": 0, "+1": 1, "0": 0, "-1": 1, "-2": 0}, "capture_of_a_carrier": {"charge_before": 0, "captures": "electron", "zero_phonon_line_eV": 2.0, "relaxation_energy_eV": 0.67, "mean_phonon_energy_meV": 61, "huang_rhys_factor": 11.0, "classical_barrier_to_nonradiative_capture_eV": 0.66, "emission_peak_if_radiative_eV": 1.33, "emission_width_at_300_K_eV": 0.52}}, "structure": {"cell": {"a": 10.188, "c": 8.926}, "sites": [["Ba", "1a", 0, 0, 0], ["Ba", "2d", "1/3", "2/3", 0.2466], ["Ba", "3e", 0.6339, 0, 0], ["Ba", "3f", 0.6697, 0, 0.5], ["Ba", "6g", 0.0313, 0.3347, 0.7361], ["Pt", "2c", 0, 0, 0.3458], ["Pt", "2d", "1/3", "2/3", 0.5912], ["Pt", "2d", "1/3", "2/3", 0.9001], ["O", "3f", 0.1484, 0, 0.5], ["O", "6g", 0.0069, 0.8329, 0.2215], ["O", "6g", 0.1718, 0.6497, 0.7458], ["O", "6g", 0.1754, 0.4897, 0.0251], ["O", "6g", 0.1764, 0.4938, 0.4664]], "relaxed_in": "r²SCAN", "starting_structure": "a calculated one from the Materials Project"}, "ground_state": {"method": "r²SCAN", "program": "our DFT code", "energy_above_hull_meV_per_atom": 0, "magnetic_order": "none"}, "notes_on_the_results": {"notes": ["Charges from +2 to −2 were calculated, in a supercell of 96 atoms whose images lie 10.2 Å apart. There, at one mean-value k-point, away from Γ, VASP relaxed 15 defect structures with PBEsol, and then, with r²SCAN, the best at each charge that the defect held. A relaxation stops, often at its first step in the second functional, once it is predicted to gain under 4 meV more in the first or 8 meV in the second, and that gain is counted. One that runs out of steps may have up to 50 meV left. The size correction (after Kumagai and Oba) uses a static permittivity of 16.1 to 19.2 by axis. Of three sites it is on the one that is lowest at a charge of −2, by 1.58 and 1.84 eV in PBEsol. Its other charges were started only there, and on another site its levels may differ. Of the five sites that O has, only three were calculated.", "Aligned by the mean electrostatic potential, HSE06's valence-band top lies 0.85 eV below r²SCAN's, and its conduction-band bottom 0.47 eV above r²SCAN's, whose gap is 2.35 eV with the supercell's settings. These values leave out spin–orbit coupling, which narrows the ground state's gap by 0.12 eV. Unless it is said below, a deep level stays put while those edges move, so its depth changes by that edge's shift.", "At a charge of −2, it has 2 Pt at 2.02 Å and 4 Ba at 2.69 to 2.91 Å, where O had 2 Pt at 2.04 Å and 4 Ba at 2.75 to 2.92 Å. At a charge of −1, with one unpaired electron and 64% of the atoms' spin on one C, it has 2 Pt at 1.99 Å and 4 Ba at 2.79 to 2.96 Å, where O had 2 Pt at 2.04 Å and 4 Ba at 2.75 to 2.92 Å. At a charge of 0, it has 2 Pt at 1.92 Å and 3 Ba at 2.88 to 2.99 Å, where O had 2 Pt at 2.04 Å and 4 Ba at 2.75 to 2.92 Å (of which 1 Ba is now 3.13 Å away). At a charge of +1, with one unpaired electron and 77% of the atoms' spin on one C, two Pt and two O, it has 2 Pt at 1.90 Å and 1 Ba at 3.07 Å, where O had 2 Pt at 2.04 Å and 4 Ba at 2.75 to 2.92 Å (of which 3 Ba are now 2.96 to 3.14 Å away). At a charge of +2, it has 2 Pt at 1.89 Å and 1 Ba at 3.10 Å, where O had 2 Pt at 2.04 Å and 4 Ba at 2.75 to 2.92 Å (of which 3 Ba are now 2.98 to 3.12 Å away).", "At a charge of 0 the defect can capture an electron from the conduction-band bottom, which frees 2.00 eV. The atoms then move, by 2.8 amu^½ Å in mass-weighted distance, and give 0.67 eV to phonons, so the emission peaks at 1.33 eV. Of that relaxation, 0.22 eV is the correction for the cell's size, mostly for the ions' polarisation beyond it. The motion and its forces are only those within the cell. By the forces that set off that motion, the phonons' mean energy is 61 meV, and so the Huang–Rhys factor is 11. That makes the band 0.48 eV wide at half its height in the cold, and 0.52 eV at 300 K. The two states' parabolas cross 0.66 eV up, which is the classical barrier to capture without light. Any error in HSE06's gap passes into these energies. Stiff modes rule the phonons' mean energy, so the Huang–Rhys factor is a lower bound. The electron is taken from its band's edge, though by this method it first traps itself in this crystal, by 1.12 eV, which would lower the zero-phonon line by as much. In our tests in GaN, this method's emission peaks were 0.15 to 0.9 eV too low.", "Not every starting structure settled in the search for a distortion that traps a hole at a charge of −2, so a lower state at a charge of −1 may have been missed.", "These further numbers aren't settled. At a charge of −1 the search for a trapped hole found one that is bound by 2.54 eV, but its level reached the gap's other edge, where this method can't follow it. The distortion that traps the hole costs 0.14 eV, so that its light would peak at 1.00 eV.", "The level (+2/+1) lies inside r²SCAN's own valence band, and would leave the gap if it moved with that edge to HSE06's. The level (−1/−2) lies inside r²SCAN's own conduction band, and would leave the gap if it moved with that edge to HSE06's. By this method, the last electron at a charge of −2 is bound hardly more deeply, if at all, than one that traps itself in the perfect crystal, which gains 1.12 eV with its self-interaction avoided. So it may belong or pass to the host, and that charge may not be stable. Only the nearest neighbours are listed, so longer bonds may be left out. In such a compound of Pt, HSE06's gap may be too wide as well as too narrow, and the levels' depths err with it. The edges' error also passes into the formation energies of charged states, and of those with a shallow or localised carrier.", "The remaining notes are on the crystal's structure and ground state.", "The ground state's band edges weren't searched for again with spin–orbit coupling, so its gap with that may be too wide."]}, "run_times": {"this_property": ["Our DFT code, r²SCAN single point (48 atoms, 18 k-points): 55 s on 4 vCPUs (AMD EPYC).", "Our DFT code, HSE06 single point with band energies (48 atoms, 18 k-points, bands at 1 k-point): 6.2 min on 32 vCPUs (AMD EPYC).", "Our DFT code, r²SCAN single point with band energies (48 atoms, 36 k-points, bands at 4 k-points): 20 s on 16 vCPUs (AMD EPYC).", "Our DFT code, r²SCAN DFPT Γ-point phonons, permittivity and Born charges with their ground state (48 atoms, 3×3×3 k-mesh, further k-points of its own for the field's response): 7.3 min on 16 vCPUs (AMD EPYC).", "pydefect, finite-size charge corrections, 25 runs: 2 to 6 s each on 4 vCPUs (AMD EPYC), summing to 76 s.", "Its runs, timed or not, include those on the perfect crystal, and any on an element, but not those behind its hull of competing phases."]}}